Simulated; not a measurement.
{"formula": "SrAl2(P2O7)2", "space_group": "P-1", "property": "Seebeck coefficient against doping and temperature", "of": {"carriers": "electrons"}, "method": {"name": "Boltzmann equation at a constant relaxation time, on HSE06's bands with spin–orbit coupling, as our own script fitted them to its levels and r²SCAN's", "program": "The DFT code and BoltzTraP2 26.3.1", "known_error": "In our only tests with gaps over 1 eV in r²SCAN, on three oxides and TiCoSb, whose gaps reach 2.2 eV, it fell short of all 14 measured coefficients, typically by a third."}, "notes": ["BoltzTraP2 interpolated the bands from 175 k-points that symmetry leaves distinct, and misses further points near the edges by about 1 meV.", "Each mass is that of one parabolic band with as many electrons and the same conductivity or Seebeck coefficient.", "The values without an axis are for grains of all orientations side by side. In so low a symmetry the axes are the conductivity's principal ones, which are found anew at each doping and temperature.", "While one sign of carrier conducts, the coefficient depends on how the relaxation time changes with energy, and not on its length. The second set of values has scattering in proportion to the density of states, which in doped crystals missed measurements by more, nearly always falling short, and sometimes had the wrong sign.", "The highest power factor is sought among the dopings of 10¹⁷ to 10²¹ per cm³ that give the coefficient the carriers' own sign, and leave the Fermi level within 0.5 eV of the gap.", "Doping only moves the Fermi level in the static crystal's bands, which is crude at 10²¹ per cm³. Phonon drag and polarons are left out, and whether the crystal can be so doped or so heated isn't calculated.", "The remaining notes are on the crystal's structure and ground state.", "The gap in r²SCAN is typically 20 to 30% too narrow, by our tests."], "values": {"net_doping_per_cm3": [1e+18, 1e+19, 1e+20, 1e+21], "seebeck_coefficient_microvolt_per_K": {"300 K": [-432, -240, -84, -20], "600 K": [-524, -328, -148, -40], "900 K": [-578, -381, -194, -58]}, "seebeck_coefficient_with_scattering_by_density_of_states_microvolt_per_K": {"300 K": [-381, -193, -53, -2], "600 K": [-470, -275, -101, -3], "900 K": [-520, -323, -138, -14]}, "seebeck_coefficient_by_axis_microvolt_per_K": {"best conducting": {"300 K": [-435, -242, -87, -30], "600 K": [-530, -334, -155, -58], "900 K": [-590, -394, -208, -83]}, "second": {"300 K": [-432, -239, -83, -17], "600 K": [-522, -326, -146, -29], "900 K": [-575, -378, -189, -37]}, "third": {"300 K": [-430, -237, -81, 6], "600 K": [-517, -320, -138, 1], "900 K": [-563, -366, -175, -8]}}, "conductivity_over_relaxation_time_1e18_per_ohm_m_s": {"300 K": [0.044, 0.44, 4.2, 27], "600 K": [0.042, 0.42, 4.0, 27], "900 K": [0.039, 0.39, 3.7, 25]}, "conductivity_over_relaxation_time_by_axis_1e18_per_ohm_m_s": {"best conducting": {"300 K": [0.052, 0.52, 5.1, 43], "600 K": [0.051, 0.51, 5.0, 43], "900 K": [0.049, 0.49, 4.8, 43]}, "second": {"300 K": [0.044, 0.43, 4.1, 25], "600 K": [0.041, 0.41, 3.9, 24], "900 K": [0.038, 0.37, 3.6, 22]}, "third": {"300 K": [0.036, 0.36, 3.3, 13], "600 K": [0.033, 0.33, 3.1, 13], "900 K": [0.029, 0.29, 2.7, 12]}}, "fermi_level_above_the_conduction_band_bottom_eV": {"300 K": [-0.06, 0.0, 0.12, 0.46], "600 K": [-0.19, -0.06, 0.1, 0.45], "900 K": [-0.33, -0.15, 0.06, 0.43]}, "conductivity_mass_in_electron_masses": {"300 K": [0.64, 0.64, 0.68, 1.0], "600 K": [0.68, 0.68, 0.71, 1.1], "900 K": [0.73, 0.73, 0.76, 1.1]}, "seebeck_mass_in_electron_masses": {"300 K": [0.62, 0.62, 0.64, 0.67], "600 K": [0.63, 0.63, 0.64, 0.66], "900 K": [0.64, 0.65, 0.65, 0.66]}, "highest_power_factor_over_relaxation_time_1e10_W_per_m_K2_s": {"300 K": 3.2, "600 K": 8.7, "900 K": 15}, "doping_at_that_power_factor_per_cm3": {"300 K": 4e+19, "600 K": 1e+20, "900 K": 2e+20}, "seebeck_coefficient_at_that_power_factor_microvolt_per_K": {"300 K": -130, "600 K": -140, "900 K": -147}, "gap_of_these_bands_eV": 7.27}, "structure": {"cell": {"a": 4.694, "b": 6.964, "c": 7.624, "alpha": 89.66, "beta": 87.01, "gamma": 74.29}, "sites": [["Sr", "1a", 0, 0, 0], ["Al", "1b", 0, 0, 0.5], ["Al", "1e", 0.5, 0.5, 0], ["P", "2i", 0.0257, 0.3796, 0.2474], ["P", "2i", 0.3875, 0.2333, 0.6946], ["O", "2i", 0.0937, 0.1845, 0.3436], ["O", "2i", 0.1407, 0.6434, 0.916], ["O", "2i", 0.1803, 0.0976, 0.6953], ["O", "2i", 0.1987, 0.451, 0.6364], ["O", "2i", 0.3023, 0.442, 0.2011], ["O", "2i", 0.358, 0.8205, 0.4378], ["O", "2i", 0.4762, 0.2502, 0.8851]], "relaxed_in": "r²SCAN", "starting_structure": "a guess, made by putting other elements into another crystal's structure, and relaxing or resizing it with learned potentials"}, "ground_state": {"method": "r²SCAN", "program": "dft", "energy_above_hull_meV_per_atom": 0, "magnetic_order": "none"}, "notes_on_the_results": {"notes": ["The bands are r²SCAN's, corrected by a fit to HSE06's own levels at 40 k-points. Near the edges the fit misses a point that is left out of it by about 2 meV, on average.", "The bands have a gap of 7.27 eV, against a gap of 6.12 eV in r²SCAN with spin–orbit coupling.", "Within 0.3 eV of their bottom, the conduction bands have minima at Γ (one valley)."]}, "run_times": {"this_property": ["r²SCAN+SOC single point with band energies, 4 runs (21 atoms, 40 k-points): from 15 s (bands at 7 k-points) to 40 s (bands at 117 k-points) on 16 vCPUs (AMD EPYC), summing to 1.8 min.", "Gaussian-process model of a hybrid's correction to the bands, 3 runs: 1 to 2 s each on 4 vCPUs (AMD EPYC), summing to 5 s.", "HSE06+SOC single point with band energies, 2 runs (21 atoms, 18 k-points, light settings): 78 s (bands at 12 k-points) and 1.9 min (bands at 18 k-points) on 16 vCPUs (AMD EPYC).", "BoltzTraP2, band interpolation and Boltzmann transport (21 atoms, 9 bands, 175 irreducible k-points): 6 s on 4 vCPUs (AMD EPYC).", "BoltzTraP2, band interpolation and search for valleys (21 atoms, 9 bands, 175 irreducible k-points): 3 s on 4 vCPUs (AMD EPYC).", "Together these used 80 vCPU-minutes."]}}